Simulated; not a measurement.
{"title": "Re dissolved in PtAl₂", "series": ["Guests in PtAl₂, on the Al site", "Guests in PtAl₂, on the Pt site", "Re in intermetallic compounds, on a host atom's site"], "method": "Plane-wave PAW DFT in our DFT code, in a neutral periodic cell of the ideal crystal, of fixed size, at 0 K, with no zero-point energy or spin–orbit coupling. The learned potential PET-OMat-S 1.0 proposed starting structures, and gives none of the values. r²SCAN relaxed them with quicker settings: a 2×2×2 k-mesh, a smearing of 0.2 eV, coarser grids, larger cores for a host's late metals, and plane waves that fade out around 390 eV. r²SCAN's energies are single points at those structures, on a 6×6×6 mesh (interpolated from a coarser one) with that cutoff at 570 eV and a search for lower electronic and magnetic states, and are extrapolated from a smearing of 0.1 eV to none. PBEsol, RPBE and optB86b-vdW gave single points on the coarse mesh, with spin only where r²SCAN has moments and with those structures stretched to each one's own lattice, and take r²SCAN's correction for the mesh.", "definitions": "A solution energy is that of putting one guest atom in the crystal, and is positive where that costs energy. The guest comes from hexagonal close-packed Re. A removed host atom goes to a reservoir at either of two limits. Each is where the host meets that pure element (face-centred cubic Pt; face-centred cubic Al) or, if that comes first, where the other element's vacancies cost nothing. Each method has its own limits, which are named as in r²SCAN. These are outer bounds, which ignore antisites, the host's other compounds and any that the guest would form. A relaxation volume is by how much the defect would swell a free crystal, from the cell's pressure. The strain energy is roughly what that swelling would take off the solution energy, and hasn't been taken off. A route's highest saddle includes the making of any vacancy, and so is its activation energy in equilibrium, along its easiest direction. Routes and sites that aren't listed aren't compared, and may be lower.", "known_errors": "These solution energies haven't been checked against measurements. In compounds, activation energies were on average 51% off the measured ones, and 9 of 10 were too high. That misses our mark for the values. In tests, a final mesh 1.6 times as dense moved 9 solution energies by 0.03 eV on average (0.9% of their size, and 0.06 eV at most). Cells of twice the size moved 15 solution energies by 0.05 eV on average (1.4% of their size, and 0.19 eV at most). VASP in our DFT code's place moved 9 solution energies by 0.01 eV on average (0.3% of their size, and 0.03 eV at most).", "doubts": ["Some of these results are doubtful; see the notes after them."], "host": {"name": "PtAl₂", "structure": "fluorite", "space_group": "Fm-3m (225)", "r²SCAN lattice constants, Å": [5.906, 5.906, 5.906], "r²SCAN bulk modulus, GPa": 141, "supercell": "96 sites, at least 11.81 Å from their images", "formation energy, eV per atom": {"r²SCAN": -0.97, "PBEsol": -0.87, "RPBE": -0.88, "optB86b-vdW": -0.88}, "r²SCAN mean Bader charges, e": {"Pt": -4.03, "Al": 2.02}, "r²SCAN chemical potentials, in eV from the pure elements'": {"Pt-rich": {"Pt": 0.0, "Al": -1.45}, "Al-rich": {"Pt": -2.9, "Al": 0.0}}}, "sites": {"on the Pt site": {"solution energy, eV": {"against pure Pt": {"r²SCAN": 3.7, "PBEsol": 3.57, "RPBE": 3.37, "optB86b-vdW": 3.41}, "Pt-rich": {"r²SCAN": 3.7, "PBEsol": 3.57, "RPBE": 3.37, "optB86b-vdW": 3.41}, "Al-rich": {"r²SCAN": 0.8, "PBEsol": 0.97, "RPBE": 0.74, "optB86b-vdW": 0.76}}, "agreement": "r²SCAN, PBEsol, RPBE and optB86b-vdW put its value against pure Pt from 3.37 to 3.70 eV, a spread of 9% of r²SCAN's value.", "in r²SCAN": {"guest's nearest atoms' distances, Å": {"Al": [2.53, 2.54, 2.54, 2.54, 2.54, 2.54, 2.54, 2.54]}, "guest's Bader charge, e": -4.62, "guest's Bader volume, Å³": 41.6, "guest's moment, μB": 0.0, "relaxation volume, Å³": 1.7, "those distances in the perfect crystal, Å": {"Al": [2.56, 2.56, 2.56, 2.56, 2.56, 2.56, 2.56, 2.56]}, "guest's distance from the site, Å": 0.01, "largest move of a host atom, Å": 0.03, "strain energy of the fixed cell, eV": 0.0, "atoms around the guest (x y z from it, Å)": "Al 1.46 -1.47 -1.46; Al -1.47 -1.46 -1.46; Al 1.46 1.47 -1.46; Al 1.46 -1.46 1.47; Al -1.47 1.47 -1.46; Al -1.46 -1.46 1.47; Al 1.46 1.46 1.47; Al -1.47 1.46 1.47"}}, "on the Al site": {"solution energy, eV": {"against pure Al": {"r²SCAN": 2.82, "PBEsol": 2.85, "RPBE": 2.71, "optB86b-vdW": 2.86}, "Pt-rich": {"r²SCAN": 1.37, "PBEsol": 1.55, "RPBE": 1.39, "optB86b-vdW": 1.54}, "Al-rich": {"r²SCAN": 2.82, "PBEsol": 2.85, "RPBE": 2.71, "optB86b-vdW": 2.86}}, "agreement": "r²SCAN, PBEsol, RPBE and optB86b-vdW put its value against pure Al from 2.71 to 2.86 eV, a spread of 5% of r²SCAN's value.", "in r²SCAN": {"guest's nearest atoms' distances, Å": {"Pt": [2.55, 2.55, 2.55, 2.55], "Al": [2.94, 2.94, 2.94, 2.94, 2.94, 2.94]}, "guest's Bader charge, e": 0.21, "guest's Bader volume, Å³": 19.5, "guest's moment, μB": 0.0, "relaxation volume, Å³": 0.3, "those distances in the perfect crystal, Å": {"Pt": [2.56, 2.56, 2.56, 2.56], "Al": [2.95, 2.95, 2.95, 2.95, 2.95, 2.95]}, "guest's distance from the site, Å": 0.0, "largest move of a host atom, Å": 0.03, "strain energy of the fixed cell, eV": 0.0, "atoms around the guest (x y z from it, Å)": "Pt 1.47 1.47 1.47; Pt 1.47 -1.47 -1.47; Pt -1.47 -1.47 1.48; Pt -1.47 1.48 -1.47; Al 0.00 0.00 -2.94; Al -2.94 0.00 0.00; Al 0.00 -2.94 0.00; Al 2.94 0.00 0.00; Al 0.00 2.94 0.00; Al 0.00 0.00 2.94"}}}, "compared": {"Pt-rich": {"lowest of these sites": {"r²SCAN": "Al site", "PBEsol": "Al site", "RPBE": "Al site", "optB86b-vdW": "Al site"}, "each route's highest saddle over the guest on its lowest site, eV": {"by Al vacancies": {"PBEsol": 2.87, "RPBE": 2.42, "optB86b-vdW": 2.65}}}, "Al-rich": {"lowest of these sites": {"r²SCAN": "Pt site", "PBEsol": "Pt site", "RPBE": "Pt site", "optB86b-vdW": "Pt site"}, "each route's highest saddle over the guest on its lowest site, eV": {"by Al vacancies": {"r²SCAN": 6.27, "PBEsol": 6.05, "RPBE": 5.71, "optB86b-vdW": 6.08}}}}, "notes_on_the_results": {"doubts": ["The route by Al vacancies has doubts, which its own record lists."]}, "run_times": ["r²SCAN relaxation of the perfect supercell, in our DFT code (96 atoms): 54 s on 16 vCPUs (Intel Xeon).", "r²SCAN single points at the full cutoff, on the fine mesh with a search for lower electronic states, and on the coarse mesh, in our DFT code, 3 runs (96 atoms): 28 to 31 s each on one H100.", "single points in PBEsol, RPBE, optB86b-vdW, in our DFT code, 3 runs (96 atoms): 11 to 12 s each on one H100.", "relaxations of a reference crystal or molecule in each functional, in our DFT code, 8 runs (1 to 3 atoms): 6 to 21 s each on 8 vCPUs (AMD EPYC).", "a search for single sites' forms with the learned potential PET-OMat-S 1.0, which only proposes structures, 2 runs (96 atoms): 52 s each on 4 vCPUs (AMD EPYC).", "r²SCAN relaxations of one site, in our DFT code, 2 runs (96 atoms): 79 to 86 s each on 8 vCPUs (AMD EPYC 9755)."]}